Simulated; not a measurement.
{"what": "Modifying a surface, as before an etch: O replaced by S, on bare amorphous InGaZnO₄", "coverage": "14 exchanges in the cell, which is 12.0 per nm²", "series": "The coverage changes, through 1, 2, 4, 7, 9 and 14 in the cell.", "method": "Plane-wave PAW DFT in our DFT code, with a smooth cutoff centred on 570 eV, a Γ-centred 2×2 mesh, a dipole correction, and Gaussian smearing of 0.02 eV, extrapolated to zero. Slabs and gases were relaxed in r²SCAN+rVV10. RPBE, rev-vdW-DF2 and HSE06 are single points on the r²SCAN+rVV10 structures and lattice, and of those only rev-vdW-DF2 has dispersion. The cell keeps the untreated lattice, so a modified layer can be strained. Energies have no zero-point, thermal or spin–orbit terms, and none is a barrier. Each slab's energy had a search for lower electronic states, spin-polarised ones included (a lighter one in HSE06). Each gas is the lowest of a few shapes, in each functional's own lowest spin, which needn't be the measured ground state.", "starting_surface": "Ga₁₂In₁₂Zn₁₂H₆O₅₁, over 116.4 Å². The slab was cut from a glass that the learned potential PET-MAD-S 1.6 quenched from the melt, and that r²SCAN+rVV10 relaxed to zero stress. Its lower part is held, and carries three split water molecules. That potential placed the water, and annealed the slab, and r²SCAN+rVV10 then chose among several forms. This is one patch of 1.2 nm² of one glass, whose sites differ from each other and from other patches'.", "search": "Basin hopping with short anneals, on the learned potentials PET-MAD-XS and PET-MAD-S (1.6), which have no spin, tried 13,666 structures, with the added atoms on the surface, in its bonds and beneath it. From the lowest, 200 more were tried on another learned potential. The lowest structures at a neighbouring coverage (after a further search) were also tried here, first on a learned potential. The surface's own atoms could move, but none was added or lost beyond the exchange, which fixes only the net composition. A structure didn't count if a molecule had come off, if two like added atoms had bonded, if one lay among the held atoms, or if it stood over 6 Å above the starting top. DFT calculated 23 of them and relaxed 10, with PET-MAD-S choosing the optimiser's steps. The lowest in this cell needn't be the real surface's form, nor one that it can reach.", "known_errors": "This surface's values haven't been checked against measurements. On elemental metals, r²SCAN+rVV10 overbound 14 measured adatoms by a mean 12% of their bonds (0.41 eV), and RPBE erred by 5%. Against nine measured enthalpies of reactions among main-group gases, the bare electronic energies were off by a mean 2% (0.16 eV) in r²SCAN+rVV10, 8% in RPBE, 5% in rev-vdW-DF2 and 2% in HSE06. Against four of tungsten's fluorides, which also lack spin–orbit coupling, r²SCAN+rVV10 overbound by a mean 7% (0.9 eV). Removal energies haven't been checked against measurements, and aren't etch rates. They can jump by several eV between coverages, with how well the hole heals. Of about 1,600 whose remaining atoms another calculation also reached, a fifth were over 10% lower with the rest in its lowest known form. RPBE's removal energies can be far below the others'. In one test each on Si, TiN and HfO₂, relaxing the slabs in RPBE at its own volume raised them by 1, 5 and 19% (up to 0.65 eV), which closed under a fifth of that difference. A second search, twice as hard and from another seed, ended over 0.05 eV a cell above or below the first in 3 of 78 plain overlayers, and in 33 of 76 rebuilt layers. Those 33 differed by a median 3% of the mean reaction energy (0.04 eV), and four by over 10%. On the same structures and one k-point, VASP differed from our DFT code by a mean 0.7% in both 173 reaction energies (0.01 eV) and 100 removal energies (0.03 eV). Lower structures can still have been missed. A rebuilt layer's shift of levels depends on the structure that its search ended in, which all the methods share. In 76 such layers a second search moved it by a mean 22% (0.24 eV) in r²SCAN+rVV10, and by up to 2 eV, with a change of sign. It moved 78 plain overlayers' shifts by a mean 4%, and seven of those by 0.05 to 0.5 eV.", "doubts": ["Some of these results are doubtful; see the notes after them."], "lowest_structure_in_r²SCAN+rVV10": "Back bonds broken in the cell, besides those of the atoms that were exchanged: 2. Added atoms that lie beneath a neighbour: 7. Atoms other than H, N, O, S and halogens that lie over 1.2 Å from the starting places that they best match: 2 Ga (up to 2.5 Å), 1 In (up to 1.6 Å) and 3 Zn (up to 2.5 Å; 2 lifted by over 1.5 Å, and at most 2.2). New bonds among the surface's own atoms: 3 In–O and 1 Ga–O.", "reaction_energies_eV (negative is downhill)": [{"reaction": "O(surface) + H₂S(g) → S(surface) + H₂O(g)", "mean_from_the_starting_surface": {"r²SCAN+rVV10": -0.81, "RPBE": -0.75, "rev-vdW-DF2": -0.83, "HSE06": -0.85}, "methods_on_its_sign": "they agree", "mean_from_9_to_14_in_the_cell": {"r²SCAN+rVV10": -0.5, "RPBE": -0.36, "rev-vdW-DF2": -0.52, "HSE06": -0.49}}, {"reaction": "O(surface) + 1/2 S₂(g) → S(surface) + 1/2 O₂(g)", "mean_from_the_starting_surface": {"r²SCAN+rVV10": 0.85, "RPBE": 0.85, "rev-vdW-DF2": 0.83, "HSE06": 0.83}, "methods_on_its_sign": "they agree"}], "the_modified_layer": {"about": "All in r²SCAN+rVV10, as means over each group. For the surface's own atoms, two numbers are the values before and after the modification. Bonds are judged by distance. A back bond joins two of the starting surface's atoms, other than H and terminal groups, and counts as broken once it's 25% longer or another atom has gone into it. ICOHP (more negative for a stronger covalent bond, and not a bond energy) and the bond order ICOBI come from our DFT code's own, still provisional projection, and compare only between bonds of the same elements. Bader's charges are left out where their basins are in doubt. Löwdin's depend on the projection, and show only trends.", "added_atoms": [{"atoms": "2 S, bonded to 1 Ga, 1 In and 2 Zn, with at least one of those over 0.6 Å above it", "height_over_those_Å": 0.27, "Bader_charge_e": -0.98, "Löwdin_charge_e": -0.63, "S–Ga": {"length_Å": 2.379, "range_Å": [2.31, 2.45], "ICOHP_eV": -4.83, "ICOBI": 0.67}, "S–In": {"length_Å": 2.746, "range_Å": [2.6, 2.89], "ICOHP_eV": -2.79, "ICOBI": 0.41}, "S–Zn": {"length_Å": 2.345, "range_Å": [2.28, 2.41], "ICOHP_eV": -1.76, "ICOBI": 0.28}}, {"atoms": "2 S, bonded to 1 Ga and 2 Zn", "height_over_those_Å": 0.82, "Bader_charge_e": -0.88, "Löwdin_charge_e": -0.64, "S–Zn": {"length_Å": 2.354, "range_Å": [2.24, 2.55], "ICOHP_eV": -1.95, "ICOBI": 0.34}, "S–Ga": {"length_Å": 2.253, "range_Å": [2.21, 2.29], "ICOHP_eV": -6.47, "ICOBI": 0.93}}, {"atoms": "1 S, bonded to 2 Ga and 1 Zn, with at least one of those over 0.6 Å above it", "height_over_those_Å": 0.06, "Bader_charge_e": -0.94, "Löwdin_charge_e": -0.4, "S–Ga": {"length_Å": 2.278, "range_Å": [2.22, 2.34], "ICOHP_eV": -5.72, "ICOBI": 0.8}, "S–Zn": {"length_Å": 2.44, "ICOHP_eV": -1.38, "ICOBI": 0.22}}, {"atoms": "1 S, bonded to 1 Ga, 2 In and 1 Zn, with at least one of those over 0.6 Å above it", "height_over_those_Å": 0.15, "Bader_charge_e": -0.96, "Löwdin_charge_e": -0.45, "S–Zn": {"length_Å": 2.252, "ICOHP_eV": -1.9, "ICOBI": 0.33}, "S–In": {"length_Å": 2.627, "ICOHP_eV": -3.29, "ICOBI": 0.49}, "S–Ga": {"length_Å": 2.343, "ICOHP_eV": -4.71, "ICOBI": 0.62}}, {"atoms": "1 S, bonded to 2 Ga and 1 Zn", "height_over_those_Å": 1.11, "Bader_charge_e": -0.87, "Löwdin_charge_e": -0.42, "S–Zn": {"length_Å": 2.277, "ICOHP_eV": -2.04, "ICOBI": 0.34}, "S–Ga": {"length_Å": 2.312, "ICOHP_eV": -5.17, "ICOBI": 0.76}}, {"atoms": "1 S, bonded to 1 Ga and 2 In, with at least one of those over 0.6 Å above it", "height_over_those_Å": 0.5, "Bader_charge_e": -0.99, "Löwdin_charge_e": -0.34, "S–In": {"length_Å": 2.596, "range_Å": [2.54, 2.65], "ICOHP_eV": -3.7, "ICOBI": 0.55}, "S–Ga": {"length_Å": 2.288, "ICOHP_eV": -5.65, "ICOBI": 0.76}}, {"atoms": "1 S, bonded to 2 Ga and 1 In, with at least one of those over 0.6 Å above it", "height_over_those_Å": -0.18, "Bader_charge_e": -0.94, "Löwdin_charge_e": -0.26, "S–In": {"length_Å": 2.434, "ICOHP_eV": -4.98, "ICOBI": 0.72}, "S–Ga": {"length_Å": 2.331, "ICOHP_eV": -4.67, "ICOBI": 0.67}}, {"atoms": "1 S, bonded to 2 Ga and 1 In", "height_over_those_Å": 1.22, "Bader_charge_e": -0.94, "Löwdin_charge_e": -0.26, "S–In": {"length_Å": 2.599, "ICOHP_eV": -3.22, "ICOBI": 0.5}, "S–Ga": {"length_Å": 2.285, "ICOHP_eV": -5.45, "ICOBI": 0.77}}, {"atoms": "1 S, bonded to 1 Ga, 1 In and 1 Zn, with at least one of those over 0.6 Å above it", "height_over_those_Å": 0.35, "Bader_charge_e": -0.93, "Löwdin_charge_e": -0.47, "S–In": {"length_Å": 2.473, "ICOHP_eV": -4.48, "ICOBI": 0.72}, "S–Ga": {"length_Å": 2.265, "ICOHP_eV": -5.92, "ICOBI": 0.86}, "S–Zn": {"length_Å": 2.458, "ICOHP_eV": -1.51, "ICOBI": 0.24}}, {"atoms": "1 S, bonded to 1 In and 2 Zn", "height_over_those_Å": 1.31, "Bader_charge_e": -0.88, "Löwdin_charge_e": -0.73, "S–Zn": {"length_Å": 2.348, "ICOHP_eV": -1.94, "ICOBI": 0.35}, "S–In": {"length_Å": 2.513, "ICOHP_eV": -4.87, "ICOBI": 0.8}}, {"atoms": "1 S, bonded to 2 Ga", "height_over_those_Å": 0.69, "Bader_charge_e": -0.86, "Löwdin_charge_e": -0.27, "S–Ga": {"length_Å": 2.204, "ICOHP_eV": -6.63, "ICOBI": 0.97}}, {"atoms": "1 S, bonded to 1 Ga and 1 In", "height_over_those_Å": 0.75, "Bader_charge_e": -0.87, "Löwdin_charge_e": -0.35, "S–In": {"length_Å": 2.441, "ICOHP_eV": -5.32, "ICOBI": 0.93}, "S–Ga": {"length_Å": 2.248, "ICOHP_eV": -6.29, "ICOBI": 0.95}}], "lowest_and_highest_added_atom_over_the_starting_top_Å": [-4.26, 1.54], "mean_distance_to_the_nearest_like_added_atom_Å": {"S": 3.55}, "the_surface's_atoms": [{"atoms": "3 Ga, bonded to 1 S of the added atoms", "rise_Å": 0.07, "Bader_charge_e": [1.94, 1.82], "change_of_Löwdin_charge_e": -0.15, "back_bonds_an_atom": {"before": 4.3, "kept": 3.0, "broken": 0.3, "lost_in_the_exchange": 1.0, "new": {"O": 0.3}}, "kept_back_bonds": {"to": "O", "length_Å": [1.9, 1.89], "ICOHP_eV": [-5.7, -5.7], "ICOBI": [0.593, 0.596]}}, {"atoms": "1 Ga, bonded to 2 S of the added atoms", "rise_Å": -0.1, "Bader_charge_e": [1.89, 1.61], "change_of_Löwdin_charge_e": -0.41, "back_bonds_an_atom": {"before": 4.0, "kept": 2.0, "lost_in_the_exchange": 2.0}, "kept_back_bonds": {"to": "O", "length_Å": [1.891, 1.885], "ICOHP_eV": [-5.35, -5.36], "ICOBI": [0.574, 0.584]}}, {"atoms": "3 Ga, bonded to 3 S of the added atoms", "rise_Å": 0.18, "Bader_charge_e": [1.94, 1.47], "change_of_Löwdin_charge_e": -0.57, "back_bonds_an_atom": {"before": 4.0, "kept": 1.0, "lost_in_the_exchange": 3.0}, "kept_back_bonds": {"to": "O", "length_Å": [1.884, 1.89], "ICOHP_eV": [-5.17, -5.17], "ICOBI": [0.54, 0.573]}}, {"atoms": "1 Ga, bonded to 4 S of the added atoms", "rise_Å": 0.82, "Bader_charge_e": [1.89, 1.33], "change_of_Löwdin_charge_e": -0.7, "back_bonds_an_atom": {"before": 4.0, "kept": 0.0, "lost_in_the_exchange": 4.0}}, {"atoms": "2 In, bonded to 1 S of the added atoms", "rise_Å": -0.05, "Bader_charge_e": [1.95, 1.88], "change_of_Löwdin_charge_e": -0.12, "back_bonds_an_atom": {"before": 5.5, "kept": 4.5, "lost_in_the_exchange": 1.0}, "kept_back_bonds": {"to": "O", "length_Å": [2.166, 2.139], "ICOHP_eV": [-3.79, -3.82], "ICOBI": [0.443, 0.434]}}, {"atoms": "1 In, bonded to 2 S of the added atoms", "rise_Å": -0.21, "Bader_charge_e": [1.92, 1.78], "change_of_Löwdin_charge_e": -0.25, "back_bonds_an_atom": {"before": 4.0, "kept": 2.0, "lost_in_the_exchange": 2.0, "new": {"O": 2.0}}, "kept_back_bonds": {"to": "O", "length_Å": [2.097, 2.092], "ICOHP_eV": [-4.64, -4.64], "ICOBI": [0.56, 0.54]}}, {"atoms": "1 In, bonded to 3 S of the added atoms", "rise_Å": 0.4, "Bader_charge_e": [1.93, 1.72], "change_of_Löwdin_charge_e": -0.29, "back_bonds_an_atom": {"before": 5.0, "kept": 2.0, "lost_in_the_exchange": 3.0, "new": {"O": 1.0}}, "kept_back_bonds": {"to": "O", "length_Å": [2.173, 2.302], "ICOHP_eV": [-3.61, -2.7], "ICOBI": [0.439, 0.339]}}, {"atoms": "1 In, bonded to 4 S of the added atoms", "rise_Å": 1.35, "Bader_charge_e": [1.84, 1.36], "change_of_Löwdin_charge_e": -0.66, "back_bonds_an_atom": {"before": 4.0, "kept": 0.0, "lost_in_the_exchange": 4.0}}, {"atoms": "1 Zn, bonded to 1 S of the added atoms", "rise_Å": 0.08, "Bader_charge_e": [1.31, 1.21], "change_of_Löwdin_charge_e": -0.07, "back_bonds_an_atom": {"before": 4.0, "kept": 3.0, "lost_in_the_exchange": 1.0}, "kept_back_bonds": {"to": "O", "length_Å": [2.009, 2.058], "ICOHP_eV": [-1.65, -1.49], "ICOBI": [0.218, 0.209]}}, {"atoms": "2 Zn, bonded to 3 S of the added atoms", "rise_Å": 0.3, "Bader_charge_e": [1.3, 1.07], "change_of_Löwdin_charge_e": -0.12, "back_bonds_an_atom": {"before": 3.5, "kept": 1.0, "lost_in_the_exchange": 2.5}, "kept_back_bonds": {"to": "O", "length_Å": [1.974, 1.985], "ICOHP_eV": [-1.6, -1.61], "ICOBI": [0.202, 0.211]}}, {"atoms": "1 lifted Zn, bonded to 3 S of the added atoms", "rise_Å": 2.24, "Bader_charge_e": [1.28, 0.92], "change_of_Löwdin_charge_e": -0.22, "back_bonds_an_atom": {"before": 3.0, "kept": 0.0, "broken": 1.0, "lost_in_the_exchange": 2.0}}, {"atoms": "1 lifted Zn, bonded to 4 S of the added atoms", "rise_Å": 1.68, "Bader_charge_e": [1.28, 0.94], "change_of_Löwdin_charge_e": -0.19, "back_bonds_an_atom": {"before": 3.0, "kept": 0.0, "lost_in_the_exchange": 3.0}}], "broken_back_bonds_in_the_cell": 2}, "levels_eV": {"about": "The edges are the highest filled and lowest empty levels on the mesh, from the vacuum over the top face. The whole slab's are often states of its untreated back, so the upper half's take only levels with a third or more of their weight above about the starting slab's middle, and can jump by 1 eV or more as a level crosses that share. They are a thin slab's, which may be surface states, and aren't the bulk's ionisation energy or electron affinity.", "edges": {"r²SCAN+rVV10": {"before": {"whole_slab": [-7.22, -5.3], "upper_half": [-7.22, -5.3]}, "after": {"whole_slab": [-6.75, -5.37], "upper_half": [-6.75, -4.11]}}, "HSE06": {"before": {"whole_slab": [-8.01, -4.99], "upper_half": [-8.01, -4.99]}, "after": {"whole_slab": [-7.2, -5.12], "upper_half": [-7.2, -3.88]}}}, "rise_of_the_vacuum_level_over_the_held_atoms'_potential": {"r²SCAN+rVV10": 0.36, "RPBE": 0.37, "rev-vdW-DF2": 0.23, "HSE06": 0.38}}, "other_structures": {"others_that_r²SCAN+rVV10_relaxed_to_within_0.01_to_0.2_eV_a_cell": 5, "some_with_other_sites_or_bonds (which needn't be the next lowest)": [{"r²SCAN+rVV10_energy_above_this_one_eV_a_cell": 0.04, "added_atoms": "2 S bonded to 2 In and 1 Zn, with at least one of those over 0.6 Å above it; 1 S bonded to 1 Ga and 1 In; 1 S bonded to 1 Ga and 2 Zn; 1 S bonded to 1 Ga and 3 In, with at least one of those over 0.6 Å above it; 1 S bonded to 1 Ga and 3 Zn; 1 S bonded to 1 Ga, 1 In and 1 Zn; 1 S bonded to 1 Ga, 2 In and 1 Zn, with at least one of those over 0.6 Å above it; 1 S bonded to 1 In and 2 Zn; 1 S bonded to 2 Ga; 1 S bonded to 2 Ga and 1 Zn; 1 S bonded to 2 Ga and 1 Zn, with at least one of those over 0.6 Å above it; 1 S bonded to 2 In and 1 Zn; 1 S bonded to 3 Ga, with at least one of those over 0.6 Å above it. Broken bonds of the surface's own: 3. New ones: 2."}, {"r²SCAN+rVV10_energy_above_this_one_eV_a_cell": 0.05, "added_atoms": "2 S bonded to 1 Ga and 2 Zn; 2 S bonded to 1 Ga and 3 In, with at least one of those over 0.6 Å above it; 2 S bonded to 2 In and 1 Zn, with at least one of those over 0.6 Å above it; 1 S bonded to 1 Ga and 1 In; 1 S bonded to 1 Ga and 1 Zn; 1 S bonded to 1 Ga, 1 In and 1 Zn; 1 S bonded to 1 Ga, 1 In and 2 Zn, with at least one of those over 0.6 Å above it; 1 S bonded to 2 Ga; 1 S bonded to 2 Ga and 1 Zn, with at least one of those over 0.6 Å above it; 1 S bonded to 2 In and 1 Zn; 1 S bonded to 3 Ga, with at least one of those over 0.6 Å above it. Broken bonds of the surface's own: 3. New ones: 2."}, {"r²SCAN+rVV10_energy_above_this_one_eV_a_cell": 0.13, "added_atoms": "2 S bonded to 1 Ga and 2 Zn; 2 S bonded to 1 Ga, 1 In and 1 Zn, with at least one of those over 0.6 Å above it; 1 S bonded to 1 Ga and 1 In; 1 S bonded to 1 Ga and 2 In, with at least one of those over 0.6 Å above it; 1 S bonded to 1 Ga, 1 In and 2 Zn, with at least one of those over 0.6 Å above it; 1 S bonded to 1 Ga, 2 In and 1 Zn, with at least one of those over 0.6 Å above it; 1 S bonded to 1 In and 2 Zn; 1 S bonded to 2 Ga; 1 S bonded to 2 Ga and 1 In, with at least one of those over 0.6 Å above it; 1 S bonded to 2 Ga and 1 Zn; 1 S bonded to 2 Ga and 1 Zn, with at least one of those over 0.6 Å above it; 1 S bonded to 2 Ga, 1 In and 1 Zn, with at least one of those over 0.6 Å above it. Broken bonds of the surface's own: 2. New ones: 3."}]}, "structure": {"about": "Relaxed in r²SCAN+rVV10, in Cartesian Å, and without its 33 deepest atoms.", "cell": [[10.829, 0.0, 0.0], [0.318, 10.751, 0.0], [0.0, 0.0, 31.0]], "added": ["S 0.25 0.75 14.90", "S 2.66 4.60 14.04", "S 10.83 7.42 13.92", "S 8.33 9.94 13.62", "S 3.44 8.02 12.54", "S 3.13 1.30 12.37", "S 7.81 5.84 12.34", "S 9.94 2.74 12.31", "S 6.50 2.46 11.93", "S 0.57 10.10 11.26", "S 0.65 5.61 11.14", "S 6.16 8.85 10.44", "S 4.16 4.85 10.15", "S 1.36 2.62 9.09"], "others": ["Zn 9.14 1.12 13.66", "In 1.39 2.56 13.59", "Zn 10.86 9.65 13.51", "Ga 1.86 6.42 12.98", "Ga 9.73 6.89 11.96", "Ga 8.13 9.62 11.44", "Ga 8.15 3.91 11.35", "Zn 2.84 9.94 11.26", "Ga 4.35 2.81 11.20", "O 9.24 8.22 10.73", "Zn 4.40 7.18 10.69", "O 8.29 0.32 10.39", "In 10.14 1.44 10.04", "O 4.56 1.72 9.69", "O 8.75 3.37 9.61", "In 6.65 1.35 9.59", "O 2.98 10.17 9.34", "Ga 10.31 9.06 9.32", "O 7.21 5.72 9.13", "Ga 7.27 7.54 9.03", "In 1.77 6.04 9.02", "O 3.38 7.40 8.96", "Ga 3.06 1.10 8.84", "Ga 8.68 4.85 8.47", "O 10.48 10.72 8.42", "Zn 5.66 4.55 8.37", "O 0.73 8.01 8.27", "O 8.87 8.21 8.18", "O 10.40 5.44 8.17", "Zn 2.42 8.98 7.97", "O 6.47 2.80 7.96", "O 6.64 0.14 7.92", "O 6.29 7.77 7.38", "Zn 4.38 7.15 7.38", "O 2.18 5.18 7.18", "O 3.68 0.93 7.12", "In 0.57 3.85 6.89", "In 10.23 7.10 6.84", "In 7.68 9.35 6.78", "Zn 8.08 2.97 6.75", "O 9.91 2.41 6.73", "Ga 10.22 0.60 6.68", "O 8.09 4.94 6.62", "In 5.63 1.43 6.60", "O 4.99 5.46 6.58", "O 3.44 8.63 6.24"]}, "second_search": {"method": "A random sample of series was searched again, twice as hard and from another seed, with the same DFT. The rest of this record is the first search's.", "lowest_structure_in_r²SCAN+rVV10": "Back bonds broken in the cell, besides those of the atoms that were exchanged: 3. Added atoms that lie beneath a neighbour: 6. Atoms other than H, N, O, S and halogens that lie over 1.2 Å from the starting places that they best match: 3 Ga (up to 2.7 Å; 1 lifted by over 1.5 Å, and at most 2.1) and 3 Zn (up to 3.5 Å; 1 lifted by over 1.5 Å, and at most 1.5). New bonds among the surface's own atoms: 2 Zn–O.", "mean_energy_of O(surface) + H₂S(g) → S(surface) + H₂O(g), eV": {"r²SCAN+rVV10": -0.81, "RPBE": -0.74, "rev-vdW-DF2": -0.82}, "rise_of_the_vacuum_level_eV": {"r²SCAN+rVV10": 0.63, "RPBE": 0.62, "rev-vdW-DF2": 0.46}}, "notes_on_the_results": {"doubts": ["An added atom is bonded to a held one, so the slab is thin for this layer."]}, "run_times": ["r²SCAN+rVV10 relaxation of the starting surface in our DFT code, with other functionals' single points (93 atoms): 1,005 s on 16 vCPUs (Intel Xeon).", "r²SCAN+rVV10 relaxations of a gas in our DFT code, with other functionals' single points, 4 runs (2 to 3 atoms): 143 to 800 s each on 8 vCPUs (AMD EPYC).", "relaxations with the treatment undone, on the learned potential PET-MAD-S (1.6): 160 s on 16 vCPUs (Intel Xeon).", "HSE06 single points in our DFT code, from r²SCAN+rVV10's states (93 atoms): 36 s on one H200.", "basin hopping on the learned potentials PET-MAD-XS and PET-MAD-S (1.6), 5 runs (93 atoms): 1,849 to 5,589 s each on 16 vCPUs (AMD EPYC, Intel Xeon).", "random changes to structures, with no calculation, 2 runs: 5 s each on 4 vCPUs (Intel Xeon).", "relaxations with a learned potential, and not DFT, 3 runs (93 atoms): 1 to 25 s each on one shared H100.", "r²SCAN+rVV10 relaxations of a coverage's candidates in our DFT code, with other functionals' single points, 3 runs (93 atoms): 886 to 3,525 s each on 16 vCPUs (AMD EPYC, Intel Xeon, Intel Xeon 6975P-C).", "HSE06 single points in our DFT code, from r²SCAN+rVV10's states (93 atoms): 1,066 s on 32 vCPUs (Intel Xeon)."]}